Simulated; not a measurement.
{"formula": "TiTaCrIr", "space_group": "F-43m", "property": "plasma frequency and Fermi velocity", "method": {"name": "r²SCAN", "program": "The DFT code and BoltzTraP2 26.3.1", "known_error": "In our tests on 28 metals, its plasma frequencies missed the measured ones by 13% in the median and were mostly too high, most of all in the magnets Fe and FeSn, at 1.7 and 2.6 times the measured."}, "notes": ["BoltzTraP2 interpolated the bands from 752 irreducible k-points. The sums over the Fermi surface are at 300 K, without spin–orbit coupling. The plasma frequency is Drude's, unscreened. All electrons are taken to have one mean free path λ, which isn't calculated. Correlations that make electrons heavier are left out.", "The remaining notes are on the crystal's structure and ground state.", "r²SCAN puts the magnetic metals Cr, Fe and Co too low in energy beside many of their compounds, so one that has been made can seem unstable, most of all where that element is among its competing phases."], "values": {"plasma_frequency_eV": 2.97, "rms_fermi_velocity_1e5_m_per_s": 4.65, "resistivity_times_mean_free_path_1e-16_ohm_m2": 28.2}, "structure": {"cell": {"a": 6.186}, "sites": [["Ti", "4a", 0, 0, 0], ["Ta", "4b", 0.5, 0.5, 0.5], ["Cr", "4c", 0.25, 0.25, 0.25], ["Ir", "4d", 0.75, 0.75, 0.75]], "relaxed_in": "r²SCAN", "starting_structure": "a calculated one from the Alexandria database"}, "ground_state": {"method": "r²SCAN", "program": "dft", "energy_above_hull_meV_per_atom": 55, "magnetic_order": "none"}, "notes_on_the_results": {"notes": ["On their own k-mesh, these sums have 0.23 states per eV and atom at the Fermi level."]}, "run_times": {"this_property": ["r²SCAN single point with band energies, 7 runs (4 atoms, 9×9×9 k-mesh): from 8 s (bands at 56 k-points) to 17 s (bands at 320 k-points) on 4 vCPUs (AMD EPYC), summing to 96 s.", "BoltzTraP2, band interpolation and Boltzmann transport, 4 runs (4 atoms): from 5 s (4 bands, 56 irreducible k-points) to 13 s (5 bands, 752 irreducible k-points) on 4 vCPUs (AMD EPYC), summing to 32 s.", "Together these used 8.5 vCPU-minutes."]}}